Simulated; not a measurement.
{"series": "Al(C2H5)3Cl* → Al(C2H5)2Cl* + C2H5*, on the clean faces of conductors", "what_changes": "the face", "about": "These values are gathered from the members' own records, and the series may have further members that aren't given here. A pair of members is compared in the methods that have both. The methods disagree on it if two put it in opposite orders, each by more than any stated margin, and it's otherwise too close to tell if one is within that margin. Signs are counted likewise. A percentage is null where the mean size is within the margin. Agreement between methods doesn't show that they're right.", "quantities": [{"quantity": "the reaction's energy, in eV", "methods_and_checks": ["Plane-wave PAW DFT. rev-vdW-DF2 made the structures and vibrations, from starts that learned potentials proposed, and r²SCAN+rVV10, optB88-vdW and RPBE are single points on those structures. optB88-vdW is close kin to rev-vdW-DF2, so their agreement shows little, and RPBE has no dispersion, so it binds large fragments too weakly. A star marks what is adsorbed. Each fragment is alone in its cell on a clean face, where a film that grows is crowded and rough. Energies are electronic, with no zero-point energy unless they say so. Against 9 binding energies of H, O and small molecules on Ru, Rh and Ir, derived from measurements, the mean absolute error was 0.33 eV (29% of the mean size) in rev-vdW-DF2, 0.49 (43%) in r²SCAN+rVV10, 0.33 (29%) in optB88-vdW and 0.29 (25%) in RPBE. In rev-vdW-DF2, all of them were too strong. RPBE's error is mostly that of NH₃ and two alkanes, which it binds too weakly or not at all. In rev-vdW-DF2, 7 differences between them of over 0.2 eV (0.61 on average) were 25% off, and 100% had the right sign. So rev-vdW-DF2 missed our pass mark (0.2 eV and 25%, with differences under 50% off and 85% right in sign). Trends between faces are barely tested. No measured case had a halogen, a precursor or a large ligand, or was on Mo or a compound. In all 26 whole reactions that were checked against tabulated enthalpies (of metal halides, carbonyls and RuO₄), all four methods put the way from the gaseous precursor to the film too far uphill, by a mean 1.6 to 1.9 eV a molecule (47% to 57% of the mean size). Their spread doesn't show this error, and how it's shared among the steps is unknown."], "members": [{"member": "Al₃Sc(111)", "rev-vdW-DF2": -0.73, "r²SCAN+rVV10": -0.84, "optB88-vdW": -0.63}, {"member": "Al₃Ta(110)", "rev-vdW-DF2": -0.63, "r²SCAN+rVV10": -0.7, "optB88-vdW": -0.5, "RPBE": -0.37}, {"member": "Al₃Ti(110)", "rev-vdW-DF2": -0.31, "r²SCAN+rVV10": -0.32, "optB88-vdW": -0.21, "RPBE": -0.19}, {"member": "CoAl(110)", "rev-vdW-DF2": -0.66, "r²SCAN+rVV10": -0.58, "optB88-vdW": -0.73, "RPBE": -1.04}, {"member": "D0₂₃-ZrAl₃(110)", "rev-vdW-DF2": -0.64, "r²SCAN+rVV10": -0.67, "optB88-vdW": -0.51, "RPBE": -0.36}, {"member": "IrAl(110)", "note": "Al(C2H5)3Cl* is 0.22 eV higher in rev-vdW-DF2 in the lowest pose found with no bond past the usual limit.", "rev-vdW-DF2": -0.89, "r²SCAN+rVV10": -0.82, "optB88-vdW": -0.93, "RPBE": -1.21}, {"member": "NiAl(100)", "rev-vdW-DF2": -0.91, "r²SCAN+rVV10": -0.92, "optB88-vdW": -0.87, "RPBE": -0.85}, {"member": "NiAl(110)", "rev-vdW-DF2": -0.44, "r²SCAN+rVV10": -0.43, "RPBE": -0.43}, {"member": "Ni₂Al₃(10-11)", "rev-vdW-DF2": -0.74, "r²SCAN+rVV10": -0.68, "optB88-vdW": -0.75, "RPBE": -0.76}, {"member": "RhAl(110)", "rev-vdW-DF2": -0.82, "r²SCAN+rVV10": -0.85, "optB88-vdW": -0.68, "RPBE": -0.6}, {"member": "RuAl(100)", "note": "Al(C2H5)3Cl* has a pose 0.18 eV lower in rev-vdW-DF2 that counts as broken, though its Al–C distance is only 2.81 Å, so its energy depends on where a bond is taken to end.", "rev-vdW-DF2": -0.59, "r²SCAN+rVV10": -0.6, "optB88-vdW": -0.51, "RPBE": -0.36}, {"member": "RuAl(110)", "note": "Al(C2H5)3Cl* is 0.15 eV higher in rev-vdW-DF2 in the lowest pose found with no bond past the usual limit.", "rev-vdW-DF2": -1.31, "r²SCAN+rVV10": -1.59, "optB88-vdW": -1.17, "RPBE": -0.98}, {"member": "γ-TiAl(110)", "rev-vdW-DF2": -0.45, "r²SCAN+rVV10": -0.55, "optB88-vdW": -0.33, "RPBE": -0.3}, {"member": "η₂-CuAl(001)", "rev-vdW-DF2": -0.74, "r²SCAN+rVV10": -0.76, "optB88-vdW": -0.69, "RPBE": -0.7}, {"member": "θ-CuAl₂(001)", "rev-vdW-DF2": -0.54, "r²SCAN+rVV10": -0.57, "optB88-vdW": -0.51, "RPBE": -0.5}, {"member": "θ-CuAl₂(101)", "rev-vdW-DF2": -0.8, "r²SCAN+rVV10": -1.04, "optB88-vdW": -0.74, "RPBE": -0.71}]}, {"quantity": "the barrier, as the rise from the reactants to the highest of them, the top and the products, in eV"}]}